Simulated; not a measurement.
{"step": "SiCl2F2* → SiCl2F* + F*", "face": "Mo₅Si₃(110)", "about": "Part of a network of reactions for the thermal atomic layer deposition of Mo5Si3 on itself. The slab was cut from the crystal at rev-vdW-DF2's lattice (a = 9.661, c = 4.905 Å), and is 6.8 Å thick, with its lowest 39% of atoms held and Si outermost. In rev-vdW-DF2 it had the lowest surface energy of 18 endings of 3 low-index faces that aren't polar, each in its smallest cell, at chemical potentials midway between those of the film's equilibria with its two neighbouring solids. In rev-vdW-DF2's tests of this slab with Cl, CO and an adatom, a finer k-mesh than the energies' moved an energy of adsorption by up to 0.01 eV (0.7%), a wider cell (where the site was the same) by 0.010 eV (0.5%), and more held layers by 0.11 eV (5.8%), where the percentages are of those energies' mean size.", "method": "Plane-wave PAW DFT in our DFT code. rev-vdW-DF2 made the structures and vibrations, from starts that learned potentials proposed, and r²SCAN+rVV10, optB88-vdW and RPBE are single points on those structures. optB88-vdW is close kin to rev-vdW-DF2, so their agreement shows little, and RPBE has no dispersion, so it binds large fragments too weakly. A star marks what is adsorbed. Each fragment is alone in its cell on a clean face, where a film that grows is crowded and rough. Energies are electronic, with no zero-point energy unless they say so. The slab is Mo30Si24, with its lowest 21 atoms held, in a cell of 1.01 nm² by 25 Å, with a dipole correction. Its k-mesh is 2×2 shifted for structures and 3×3 for energies, which are extrapolated from a Gaussian smearing of 0.2 eV. Each energy had a search for lower electronic states. rev-vdW-DF2's also tested for a magnet, and the other methods have spin only where it found one. Wavenumbers are with the slab held still, so by the reduced mass the stretch of a bond to one of its atoms is too low, by up to about half where that atom is much the lighter. Reactants and products are each at their lowest found, and apart, from runs that aren't among those timed here. For a metal complex that any cycle doses, a whole silane, H2, O2, O3 and N2O, that is only among the forms in which it lands from the gas. Free molecules and solids were relaxed in rev-vdW-DF2 too, in cells and meshes of their own, and each method has one cutoff for them and the slab. Atoms count as bonded within 1.22 times the sum of their covalent radii plus 0.1 Å, and hollows of different stacking aren't told apart.", "search": "The learned potential PET-MAD began 18 scans and 40 guesses with the bonds half made, and refined the lowest, which it also tried at 24 other places. Another learned potential climbed from 32 copies of the lowest tops. DFT tried 3 of the lowest paths, and a lower one may exist. Moves between sites and conformers are taken to be faster than the step. One calculator jumped between all these structures, which is the likely cause of any warning on its trajectory's energy.", "known_errors": ["Against 15 barriers of small molecules on Ru, Rh, Ir and NiAl, derived from measurements (three are those of functionals that match molecular beams, one of them RPBE), the mean absolute error was 0.41 eV (46% of the mean size) in rev-vdW-DF2, 0.50 (55%) in r²SCAN+rVV10, 0.35 (39%) in optB88-vdW and 0.16 (18%) in RPBE. On average rev-vdW-DF2 put the 7 from the gas 0.56 eV (77%) too low, the 5 splittings on the surface 0.29 eV (31%) too low and the 3 recombinations 0.28 eV (22%) too high. In rev-vdW-DF2, 29 differences between them of over 0.2 eV (0.87 on average) were 58% off, and 86% had the right sign. So rev-vdW-DF2 missed our pass mark (0.2 eV and 25%, with differences under 50% off and 85% right in sign). RPBE met it. Trends between faces are barely tested. No measured case had a halogen, a precursor or a large ligand, or was on Mo or a silicide.", "A random 162 steps were searched again on PET-MAD alone, about three times as hard and from another seed. In rev-vdW-DF2 its top was over 0.1 eV lower (about 14% of a typical barrier) in 24, and that much higher in 11. Only 10 of the lower ones were converged saddles that lead to the products, and those were at most 0.5 eV lower.", "As a test of the program alone, VASP made r²SCAN+rVV10 single points on the same structures for 1099 steps of smaller fragments without spin. Its barriers differed from our DFT code's by a mean 0.004 eV (0.6% of their mean size), and by at most 0.03."], "outcome": "The top is a saddle that was converged on DFT's forces, with a negative curvature along its mode. DFT relaxations from its two sides gave the structures before and after it. Those could stop at 0.05 eV/Å, so either may be a shelf and no true minimum.", "top_above_the_reactants_eV": {"rev-vdW-DF2": 0.97, "r²SCAN+rVV10": 1.03, "optB88-vdW": 0.99, "RPBE": 1.19, "range": "0.22 eV, 21% of their mean size (0.06 eV without RPBE)"}, "top_above_the_free_molecule_eV": {"rev-vdW-DF2": 0.63, "r²SCAN+rVV10": 0.66, "optB88-vdW": 0.55, "RPBE": 1.37, "range": "0.82 eV, 102% of their mean size (0.11 eV without RPBE)", "signs": "agree"}, "reaction_energy_eV": {"rev-vdW-DF2": -0.61, "r²SCAN+rVV10": -0.52, "optB88-vdW": -0.54, "RPBE": -0.12, "range": "0.49 eV, 109% of their mean size (0.09 eV without RPBE)", "signs": "agree"}, "rates": {"about": "By transition-state theory, at kT/h over the highest in free energy of the top and the two sides, with no tunnelling, diffusion or count of equivalent paths. Where two fragments meet, a constant is per site, and is to be multiplied by both coverages. The adsorbate's atoms vibrate harmonically on a rigid slab, with imaginary modes and those under 50 cm⁻¹ raised to that, which understates the entropy of what is loosely bound.", "°C": [200, 300, 400], "forward": {"rev-vdW-DF2_zero_point_change_to_the_top_eV": -0.04, "rev-vdW-DF2_prefactor_over_the_top_at_300_°C_per_s": "6.3e+11", "log10_rate_constant_per_s": {"rev-vdW-DF2": [1.8, 3.6, 4.8], "r²SCAN+rVV10": [1.2, 3.1, 4.4], "optB88-vdW": [1.6, 3.4, 4.6], "RPBE": [-0.6, 1.6, 3.2], "range": [2.4, 2.0, 1.6], "range_without_RPBE": [0.6, 0.5, 0.4]}}, "backward": {"rev-vdW-DF2_zero_point_change_to_the_top_eV": 0.0, "rev-vdW-DF2_prefactor_over_the_top_at_300_°C_per_s": "4.4e+12", "log10_rate_constant_per_s": {"rev-vdW-DF2": [-4.2, -1.2, 0.8], "r²SCAN+rVV10": [-3.8, -1.0, 1.1], "optB88-vdW": [-3.6, -0.8, 1.2], "RPBE": [-1.4, 1.1, 2.8], "range": [2.8, 2.3, 2.0], "range_without_RPBE": [0.6, 0.4, 0.4]}}, "from_the_gas": {"about": "Of an ideal gas that is trapped at every collision, and then either leaves or takes this step, on 15 sites a nm².", "collisions_per_site_and_s_at_10_Pa": [6900.0, 6300.0, 5800.0], "log10_chance_per_collision": {"rev-vdW-DF2": [-11.3, -9.9, -8.9], "r²SCAN+rVV10": [-11.5, -10.1, -9.1], "optB88-vdW": [-10.4, -9.2, -8.3], "RPBE": [-19.1, -16.4, -14.4], "range": [8.7, 7.2, 6.1], "range_without_RPBE": [1.1, 0.9, 0.8]}}}, "in_rev-vdW-DF2": {"apart": {"SiCl2F2*": "no bond to the slab", "F*": "F to 1 Si", "SiCl2F*": "Si to 1 Mo; Cl to 1 Mo"}, "along_the_path": {"before": {"eV_against_the_top_on_the_structures_mesh": -0.86, "parting_Si2–F3_Å": 1.58, "bonded": "no bond to the slab"}, "top": {"eV_against_the_top_on_the_structures_mesh": 0.0, "parting_Si2–F3_Å": 1.72, "bonded": "Si to 1 Si; F to 1 Mo"}, "after": {"eV_against_the_top_on_the_structures_mesh": -0.96, "parting_Si2–F3_Å": 3.85, "bonded": "Si to 1 Si; F to 2 Mo"}}, "at_the_top": {"bonds_to_the_slab_Å": {"Si2–Si(s)": [2.73], "F3–Mo(s)": [2.31]}, "own_bonds_Å": {"F1–Si2": 1.63, "Si2–F3": 1.72, "Si2–Cl4": 2.06, "Si2–Cl5": 2.08}, "bader_charge_e": -0.37, "bader_charges_e": {"F1": -0.86, "Si2": 2.81, "F3": -0.87, "Cl4": -0.73, "Cl5": -0.72}, "work_function_eV": {"clean": 4.92, "with_it": 5.62}, "d_band_centre_of_the_bonded_atoms_when_clean_eV": -0.32, "largest_move_of_a_slab_atom_Å": 0.12, "wavenumbers_cm-1": "88i 16 24 47 75 128 146 215 228 285 348 424 503 564 797", "structure_Å": "F1 0.00 0.00 2.74; Si2 -0.43 1.54 2.43; F3 -0.29 2.85 1.32; Cl4 -2.25 1.87 3.33; Cl5 1.06 2.39 3.61; Si(s) -1.23 0.35 0.11; Mo(s) -0.71 2.74 -0.95"}}, "notes": ["SiCl2F2* is taken as it lands from the gas, with no full bond from its Si to the slab. A form with one may be much lower, and may be the one in which it lands on another face.", "In RPBE the reactant lies above the free molecule at this structure, so that method's rates here mean little."], "run_times": ["a search for a fragment's poses with the learned potential PET-MAD (59 atoms): 742 s on 16 vCPUs (Intel Xeon).", "a search for a step's saddles with the learned potential PET-MAD (59 atoms): 854 s on 16 vCPUs (Intel Xeon).", "rev-vdW-DF2 search for a saddle and its ends in our DFT code, with the learned potential PET-MAD choosing the steps, 2 runs (59 atoms): 348 to 1,311 s each on 16 vCPUs (AMD EPYC, Intel Xeon).", "rev-vdW-DF2 relaxation of a slab in our DFT code (54 atoms): 20 s on 16 vCPUs (AMD EPYC).", "rev-vdW-DF2 single point on a slab in our DFT code, with a search for lower electronic states, 3 runs (54 to 59 atoms): 17 to 249 s each on 16 vCPUs (AMD EPYC, Intel Xeon).", "r²SCAN+rVV10 single point on a slab in our DFT code, with a search for lower electronic states, 2 runs (54 to 59 atoms): 51 to 73 s each on 16 vCPUs (AMD EPYC).", "optB88-vdW single point on a slab in our DFT code, with a search for lower electronic states, 2 runs (54 to 59 atoms): 41 to 56 s each on 16 vCPUs (Intel Xeon).", "RPBE single point on a slab in our DFT code, with a search for lower electronic states, 2 runs (54 to 59 atoms): 21 to 41 s each on 16 vCPUs (AMD EPYC, Intel Xeon).", "searches for saddles and their ends with a learned potential, and not DFT (59 atoms): 27 s on one shared H100.", "rev-vdW-DF2 force constants of an adsorbate by finite differences in our DFT code (59 atoms): 260 s on 16 vCPUs (AMD EPYC)."]}